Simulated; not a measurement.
{"formula": "ZrNiIrAl", "space_group": "F-43m", "property": "effective masses", "method": {"name": "r²SCAN without spin–orbit coupling or phonons, as the bare bands' conductivity masses, averaged over each edge's carriers at 300 K", "program": "The DFT code and BoltzTraP2 26.3.1", "known_error": "We have no test on magnets, whose masses depend strongly on the functional."}, "notes": ["The distance to the next band is the least at one k-point, among the states within 0.1 eV of the edge.", "The masses are averaged over magnetic domains.", "Spin–orbit coupling on its heavy atoms can change the masses markedly.", "The moments are held in their order, which a real crystal may have lost at 300 K. Another order, even of nearly the same energy, can halve or double a heavy mass.", "The remaining notes are on the crystal's structure and ground state.", "The ground state's two gaps alone don't show whether spin–orbit coupling has inverted the bands.", "r²SCAN can choose the wrong magnetic order, or give one to a crystal that really has none."], "caution": "Some of these results are doubtful; see the notes after them.", "values": {"electron_mass_mₑ": 0.77, "electron_density_of_states_mass_mₑ": 2.7, "effective_density_of_conduction_states_at_300_K_per_cm3": 1.1e+20, "distance_to_the_next_conduction_band_of_its_spin_eV": 0.44, "hole_mass_mₑ": 0.43, "hole_density_of_states_mass_mₑ": 2.9, "effective_density_of_valence_states_at_300_K_per_cm3": 1.2e+20, "distance_to_the_next_valence_band_of_its_spin_eV": 0.0}, "structure": {"cell": {"a": 6.232}, "sites": [["Zr", "4a", 0, 0, 0], ["Ni", "4c", 0.25, 0.25, 0.25], ["Ir", "4d", 0.75, 0.75, 0.75], ["Al", "4b", 0.5, 0.5, 0.5]], "relaxed_in": "r²SCAN", "starting_structure": "a calculated one from the Alexandria database"}, "ground_state": {"method": "r²SCAN", "program": "dft", "energy_above_hull_meV_per_atom": 21, "magnetic_order": "antiferromagnetic"}, "notes_on_the_results": {"notes": ["The gap of these bands, 0.18 eV, is well under HSE06's, 1.10, but HSE06 can overstate the gaps of such compounds, so either may be the nearer.", "The real crystal may be a metal, without these band edges.", "The magnetic cell is twice as large as the crystal's primitive cell. That folds the bands, so the next band can be the same one, brought from another wavevector.", "The remaining notes are on the crystal's structure and ground state.", "Calculated moments can open a gap as narrow as this crystal's in one that is really a metal, as r²SCAN's do in TaSe₂, though a real gap may also be wider."]}, "run_times": {"this_property": ["r²SCAN single point with band energies, 2 runs (8 atoms, 338 k-points, spin-polarised): 14 s (bands at 1 k-point) and 40 s (bands at 58 k-points) on 4 vCPUs.", "r²SCAN single point with band energies, 5 runs (8 atoms, 338 k-points, spin-polarised): from 20 s (bands at 255 k-points) to 27 s (bands at 320 k-points) on 16 vCPUs (AMD EPYC), summing to 1.8 min.", "BoltzTraP2, band interpolation and Boltzmann transport (8 atoms, 8 bands, 812 irreducible k-points): 38 s on 4 vCPUs (AMD EPYC).", "Together these used 35 vCPU-minutes."]}}